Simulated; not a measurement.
{"defect": "a vacancy of O", "passivant": "H", "place": "1.5 Å into the amorphous GeO₂ from interface 1, Ge(001) under GeO₂", "stack": "GeO₂ on Ge(001)", "series": ["the passivants of one O vacancy (at O134, a vacancy of O) in a stack of GeO₂ on Ge(001), by the passivant", "H at the O vacancy of amorphous GeO₂ in a stack of GeO₂ on Ge(001), by its depth at interface 1, Ge(001) under GeO₂"], "model": "The clean cell has 193 atoms and is 11.4 × 11.4 Å in the plane. It repeats 18 Å of Ge and 11 Å of amorphous GeO₂, with no vacuum. In the plane the Ge has r²SCAN's lattice constant (a = 5.677 Å). The film is one small, fully bonded network of about 3.6 g/cm³, which stands in for the glass. The channel's atoms with one, two and three bonds to O number 4, 4 and 0 at interface 1, and 1, 4 and 3 at interface 2. The cell is one of 48 networks that were annealed by switching bonds under a model of springs, with six H atoms on chosen sorts of site. The learned potential PET-MAD relaxed the lowest, and r²SCAN chose among eight for a low energy, a clean gap, a small field in the channel and a usual density. The cell was aged until 47 anneals and pushes with PET-MAD proposed nothing that r²SCAN put 0.01 eV lower. r²SCAN then relaxed its atoms and its period. A real interface has many local structures, and this is only one.", "method": "Plane-wave PAW DFT in our DFT code, with waves that fade out about a cutoff of 510 eV and end at 561, the one k-point (¼, ¼, ¼) and 0.01 eV of Gaussian smearing. The meta-GGA r²SCAN and the screened hybrid HSE06 each relaxed all the atoms, at a fixed lattice. The learned potential PET-MAD, which knows no charge, relaxed 48 starts of the bare defect and 48 with the passivant, and proposed their forms. Rough neutral single points, and then the relaxed states' orbitals, suggested which charges could be stable with the Fermi level between about -1.6 and 1.7 eV on HSE06's scale below. No charge past ±4 was tried, nor past ±2 in a cell that differs from the clean one only by an O atom or an added H. r²SCAN relaxed the likeliest forms, and any that were built by rule, with the charge +2 or 0 when bare and +1, 0 or −1 with the passivant. In each charge that the bare defect or the passivated one held, it also relaxed any new form among the lowest two that another learned potential found from those forms and 32 or more distortions. For the bare and the passivated defect that search had two rounds, whose starts and forms are counted together, repeats included. The second had more and other distortions, and handed up to twice as many forms to r²SCAN. HSE06 relaxed the lowest of them, and further starts. Each charge's lowest state was then solved again with a free spin and a search for lower electronic states. A charge counts only if it stays at the defect, and its periodic images are removed by this study's own solution of Komsa and Pasquarello's model for layered dielectrics. The single points are only of the charges that HSE06 holds. So small a cell can't show a shallow level. A layer's band edges are calculated apart, in the same functional on a k-mesh, and lined up by the potential at its inner atoms. They are the bulk material's, and lack a thin layer's confinement, though a monolayer's are those of the lone sheet. A crystal's have r²SCAN's shift from spin–orbit coupling, which nothing else has, and a glass's lie in the tails of its bands. No energy has vibrations or temperature.", "known_errors": "Against 10 measured activation energies of H₂'s reaction with dangling bonds and of the H's loss, with zero-point terms, HSE06 was 0.35 eV off on average (16% of their size). That missed our marks, but beat predicting no change between like cases. The others' mean misses were: HISS 0.36 eV (17%), r²SCAN 0.39 eV (18%). At the Si and Ge of a channel, its barriers counted from H₂ in the gas were on average 0.33 eV too low (21%), and its energies to free an H atom 0.48 eV too high (18%). Some of the measured barriers count from H₂ dissolved in the oxide, which could move that first error by 0.1 eV (6%) either way. Those are all in Si, SiGe, SiC or SiO₂, and no other material's, passivant's or step's energy was checked. r²SCAN's anharmonic X–H stretches were on average 2.6% from 12 measured ones, some of them on free surfaces. That failed our check, as it did no better between like cases than predicting no change. Against 10 measured levels of dangling bonds at Si and SiC under SiO₂, HSE06 was 0.58 eV off on average (28% of the gap). That failed our check, as it did no better between like cases than predicting no change. On Si its +1/0 levels were on average 0.31 eV too low (28%), and its 0/−1 levels 0.13 eV too high (12%). On SiC those of a C adatom over a second-layer C, which may not be the measured centre, were 2.01 eV too high (62%). Against 46 measured levels of main-group defects in bulk crystals, placed in the middle of such stacks' channels, HSE06 gave a value for 43, and was 0.13 eV off on average (7% of the gap). That missed our marks, but beat predicting no change between like cases. Against 24 measured levels of transition metals placed likewise, HSE06 was 0.18 eV off on average (13% of the gap). That passed our check. Against 9 measured levels in insulators, which are less surely assigned, HSE06 gave a value for 7, and was 0.54 eV off on average (8% of the insulator's calculated gap), mostly too low. That missed our marks, but beat predicting no change between like cases. Against 36 measured valence offsets at insulators, HSE06 was 0.73 eV off on average (36% of their size), mostly too low. That missed our marks, but beat predicting no change between like cases. HSE06's isotropic hyperfine couplings were a median of 22% from 9 measured ones. That missed our marks, but beat predicting no change between like cases. This stack's HSE06 barrier for holes from Ge into amorphous GeO₂, as a mean over its interfaces, is 0.64 eV (16%) under the median of 3 laboratories' measurements, which span 0.9 eV. A 4×4 k-mesh moved r²SCAN's formation energies of seven defects by up to 0.03 eV (about 1%) in a stack on Si that is 12 Å wide, and a Si vacancy's by 0.18 eV (about 5%) in one of 11 Å. The search for forms had one round unless the method says two, and it can miss a lower one, above all in a glass. After one round, a harder search put some charge over 0.1 eV lower in r²SCAN in 18 of 70 random defects, by 0.55 eV on average (19% of those formation energies) and up to 1.3. After two, a third round did so in 8 of 50 others, by 0.47 eV on average (23% of those formation energies) and up to 1.0. A state with fewer than two unpaired electrons had our DFT code's light search for lower electronic states, and its standard one lowered none of 180 such states. In 139 defects, VASP's r²SCAN levels on the same structures differed by 0.02 eV on average (0.8% of the first layer's HSE06 gap). In 73 cases drawn at random, a wider search from another seed found a passivated form over 0.1 eV lower in r²SCAN for 21, by up to 3.44 eV (74% of its binding energy). In 69 cases, VASP's r²SCAN binding energy on the same structures differed by 0.03 eV on average (0.5%).", "notes": ["In HSE06's charge +1 the passivant has left the vacancy's neighbours, and bonds only to O135. That charge's energies and levels are those of the open vacancy with the passivant beside it.", "In HSE06's charge 0 the passivant has left the defect's own atoms, and bonds to Ge93.", "In HSE06's charge −1 the passivant has left the defect's own atoms, and bonds to Ge93.", "The lone interstitial: In HSE06's charge +1 it brings the new bond O136–H194. In HSE06's charge −1 it brings the new bond O193–H194.", "Bare: Other charges were tried only in r²SCAN, which gave none that HSE06 took up. This cell can't show a shallow level.", "Bare: The defect may have further levels in its own layer's wider gap, since a charge whose orbital lies in the bands of Ge can't be kept on it here.", "With the passivant: In HSE06 these atoms have left their sites in the clean stack, by up to 1.6 Å: in charge 0 and −1, Ge97 and O145. The energies and levels of such a charge include that rearrangement.", "With the passivant: The defect may have further levels in its own layer's wider gap, since a charge whose orbital lies in the bands of Ge can't be kept on it here.", "With the passivant: At a level outside the gap of Ge, one of the two charges would in time give its carrier to those bands. It stays at the defect here, since this thin cell's gap is wider or its own atoms hold it."], "conventions": "Edges, levels and orbitals count from each functional's own valence edge of Ge, where that layer comes nearest to the bare defect, though a lone interstitial inside that layer counts from the edge at its own place. A built-in field makes that edge vary with depth, which moves any energy that changes the charge. A binding energy is what it takes to remove the passivant, and a reaction energy is negative where passivation gives energy off. An energy at an edge or at mid-gap has the Fermi level there in Ge, and each defect in its lowest held charge. Atoms keep their numbers in the clean stack, added ones follow those, and z runs across the layers. Each near atom is at its periodic image nearest the defect, so a bond may cross the cell's edge. An IAO charge is an atom's charge in our DFT code's intrinsic atomic orbitals.", "band_edges_eV": {"HSE06": {"Ge": {"valence": 0.0, "conduction": 0.67}, "amorphous GeO₂": {"valence": -3.51, "conduction": 1.68}}, "HISS": {"Ge": {"valence": 0.0, "conduction": 0.93}, "amorphous GeO₂": {"valence": -4.01, "conduction": 2.27}}, "TASK": {"Ge": {"valence": 0.0, "conduction": 0.73}, "amorphous GeO₂": {"valence": -3.09, "conduction": 2.14}}, "r²SCAN": {"Ge": {"valence": 0.0, "conduction": 0.26}, "amorphous GeO₂": {"valence": -2.84, "conduction": 1.1}}, "G₀W₀ from HSE06, in the bulk crystal, on HSE06's scale, with no like correction to the defect's levels": {"known_error": "G₀W₀'s edges aren't shown to be better than the hybrids'.", "Ge": {"valence": -0.51, "conduction": 0.27}}}, "binding_energy_eV": {"against a free H atom": {"at the valence edge": {"HSE06": 2.45, "HISS": 2.55, "r²SCAN": 2.29}, "at mid-gap": {"HSE06": 2.11, "HISS": 2.08, "r²SCAN": 2.15}, "at the conduction edge": {"HSE06": 1.78, "r²SCAN": 2.02}}, "against interstitial H, as found at one place 5.0 Å into the amorphous GeO₂": {"at the valence edge, where HSE06 gives that the charge +1": {"HSE06": 0.15, "r²SCAN": 0.16}, "at mid-gap, where HSE06 gives that the charge +1": {"HSE06": 0.15, "r²SCAN": 0.16}, "at the conduction edge, where HSE06 gives that the charge −1": {"HSE06": -0.36, "r²SCAN": -0.01}}}, "reaction_energy_at_mid-gap_eV": {"exchanging atoms with H₂ molecules": {"HSE06": 0.15, "HISS": 0.18, "r²SCAN": 0.18}}, "effect on the gap of Ge": {"bare, it is neutral across the gap; with the passivant, it has the charge +1 across the gap, as a fixed charge or an ionised donor, but in charge +1 the passivant has left the vacancy": ["HSE06", "r²SCAN"], "bare, it is neutral across the gap; with the passivant, it has a deep level in the gap, but in charge +1 the passivant has left the vacancy": ["HISS", "TASK"]}, "lowest_held_charges_as_the_Fermi_level_rises_through_that_gap": {"bare": {"HSE06": ["0"], "HISS": ["0"], "TASK": ["0"], "r²SCAN": ["0"]}, "passivated": {"HSE06": ["+1"], "TASK": ["+1", "−1"], "r²SCAN": ["+1"]}}, "charge_transition_levels_eV": {"bare": "No deep level was found.", "passivated": {"0/−1, which are never the lowest together in HSE06": {"HSE06": 0.06, "HISS": 0.34, "TASK": -0.06, "r²SCAN": -0.15}}}, "agreement_of_the_functionals": {"spread_of_the_binding_energy_at_mid-gap": "0.07 eV, or 3% of HSE06's binding energy", "all_give_the_reaction_with_the_elements_one_sign": true}, "bare_at_mid-gap_in_HSE06": [{"charge": "0", "net_spin_moment_mu_B": 0, "atoms": [{"atom": "Ge118", "bonds_angstrom": {"O135": 1.754, "O172": 1.755, "O139": 1.766, "Ge97": 2.506}, "bond_angles_degrees": [102.0, 105.3, 105.7, 106.3, 107.9, 128.4], "iao_charge_in_the_clean_stack": 1.67}, {"atom": "Ge97", "bonds_angstrom": {"O183": 1.786, "Ge93": 2.471, "Ge92": 2.486, "Ge118": 2.506}, "bond_angles_degrees": [93.3, 105.1, 108.1, 109.1, 116.6, 124.5], "iao_charge": 0.46, "iao_charge_in_the_clean_stack": 0.93}], "distances_across_the_defect_angstrom": {"Ge118–Ge97": 2.51}, "new_bonds_angstrom": {"Ge97–Ge118": 2.51}, "largest_move_of_a_host_atom_angstrom": {"within 5 Å": 0.47, "beyond": 0.25}, "included_correction_for_periodic_images_eV": 0.0}], "passivated_in_HSE06": [{"charge": "+1", "net_spin_moment_mu_B": 0, "atoms": [{"atom": "H194", "bonds_angstrom": {"O135": 1.014}, "iao_charge": 0.4}, {"atom": "Ge118", "bonds_angstrom": {"O172": 1.741, "O139": 1.742, "O135": 1.91, "Ge97": 2.512}, "bond_angles_degrees": [97.7, 99.0, 107.5, 112.6, 113.4, 125.8], "iao_charge_in_the_clean_stack": 1.67}, {"atom": "Ge97", "bonds_angstrom": {"O183": 1.787, "Ge93": 2.466, "Ge92": 2.477, "Ge118": 2.512}, "bond_angles_degrees": [88.2, 107.6, 107.8, 112.4, 116.9, 122.2], "iao_charge": 0.48, "iao_charge_in_the_clean_stack": 0.93}], "distances_across_the_defect_angstrom": {"Ge118–Ge97": 2.51}, "new_bonds_angstrom": {"Ge97–Ge118": 2.51, "O135–H194": 1.01}, "largest_move_of_a_host_atom_angstrom": {"within 5 Å": 0.64}, "included_correction_for_periodic_images_eV": 0.12, "near_atoms_angstrom": {"Ge97": [0.2, -0.91, 0.16], "Ge93": [1.5, 0.51, -1.38], "Ge118": [-0.33, 0.45, 2.2], "O183": [1.12, -2.02, 1.21], "H98": [2.4, 1.38, -0.51], "Ge92": [-1.53, -2.25, -1.02], "O139": [1.0, 1.44, 2.73], "O158": [-1.71, 2.89, -0.12], "O135": [-1.7, 1.78, 2.34], "Ge82": [0.08, 1.95, -2.79], "O172": [-0.89, -0.64, 3.43], "O141": [-3.36, -1.01, 1.25], "H194": [-2.61, 1.41, 2.56], "Ge83": [-2.93, -0.88, -2.58], "O145": [-2.32, -3.28, 0.27], "Ge87": [2.82, -0.8, -2.95], "Ge115": [-1.89, 3.42, 1.51], "Ge74": [-1.48, 0.55, -4.08], "Ge84": [-0.18, -3.62, -2.7]}}, {"charge": "0", "net_spin_moment_mu_B": 1, "atoms": [{"atom": "H194", "bonds_angstrom": {"Ge93": 1.535}, "iao_charge": -0.08}, {"atom": "Ge118", "bonds_angstrom": {"O135": 1.76, "O172": 1.762, "O139": 1.779, "Ge97": 2.56}, "bond_angles_degrees": [88.2, 105.7, 106.8, 107.7, 117.4, 127.4], "iao_charge": 1.27, "iao_charge_in_the_clean_stack": 1.67}, {"atom": "Ge97", "bonds_angstrom": {"O183": 1.772, "O145": 1.82, "Ge92": 2.486, "Ge118": 2.56}, "bond_angles_degrees": [92.0, 94.8, 105.7, 111.8, 114.0, 136.4], "iao_charge": 0.88, "iao_charge_in_the_clean_stack": 0.93}, {"atom": "Ge92", "bonds_angstrom": {"Ge83": 2.426, "Ge84": 2.439, "Ge97": 2.486}, "bond_angles_degrees": [111.2, 117.5, 122.2], "iao_charge": -0.03, "iao_charge_in_the_clean_stack": 0.45}, {"atom": "O145", "bonds_angstrom": {"Ge126": 1.744, "Ge97": 1.82}, "bond_angles_degrees": [120.5], "iao_charge_in_the_clean_stack": -0.81}, {"atom": "Ge93", "bonds_angstrom": {"H98": 1.521, "H194": 1.535, "Ge87": 2.425, "Ge82": 2.43}, "bond_angles_degrees": [105.3, 106.8, 108.6, 110.3, 112.6, 112.8], "iao_charge": 0.17, "iao_charge_in_the_clean_stack": 0.02}], "distances_across_the_defect_angstrom": {"Ge118–Ge97": 2.56}, "new_bonds_angstrom": {"Ge93–H194": 1.53, "Ge97–Ge118": 2.56, "Ge97–O145": 1.82}, "broken_bonds_angstrom": {"Ge92–O145": 3.13, "Ge93–Ge97": 4.05}, "largest_move_of_a_host_atom_angstrom": {"within 5 Å": 1.56}, "hirshfeld_spins": {"Ge92": 0.55}, "hyperfine_couplings_MHz": [{"atom": "Ge92", "isotope": "Ge-73", "isotropic": -98.3, "principal_values": [-154.3, -70.4, -70.1]}, {"atom": "Ge74", "isotope": "Ge-73", "isotropic": -21.4, "principal_values": [-25.7, -19.6, -19.0]}, {"atom": "Ge79", "isotope": "Ge-73", "isotropic": -16.2, "principal_values": [-20.1, -14.5, -14.1]}, {"atom": "Ge118", "isotope": "Ge-73", "isotropic": -17.8, "principal_values": [-18.8, -17.4, -17.4]}], "localised_orbitals": [{"eV": 0.69, "spin": "down", "filling": 0.0, "share_on_the_near_atoms": 0.61, "largest_shares": {"Ge92": 0.34, "Ge83": 0.05}}], "included_correction_for_periodic_images_eV": 0.0}, {"charge": "−1", "net_spin_moment_mu_B": 0, "atoms": [{"atom": "H194", "bonds_angstrom": {"Ge93": 1.529}, "iao_charge": -0.07}, {"atom": "Ge118", "bonds_angstrom": {"O172": 1.777, "O135": 1.78, "O139": 1.8, "Ge97": 2.619}, "bond_angles_degrees": [90.8, 103.4, 103.5, 104.8, 119.4, 129.6], "iao_charge": 1.2, "iao_charge_in_the_clean_stack": 1.67}, {"atom": "Ge97", "bonds_angstrom": {"O183": 1.79, "O145": 1.843, "Ge92": 2.54, "Ge118": 2.619}, "bond_angles_degrees": [87.9, 91.0, 102.8, 105.7, 121.1, 141.9], "iao_charge": 0.83, "iao_charge_in_the_clean_stack": 0.93}, {"atom": "Ge92", "bonds_angstrom": {"Ge83": 2.466, "Ge84": 2.478, "Ge97": 2.54}, "bond_angles_degrees": [101.1, 105.7, 110.3], "iao_charge": -0.17, "iao_charge_in_the_clean_stack": 0.45}, {"atom": "O145", "bonds_angstrom": {"Ge126": 1.735, "Ge97": 1.843}, "bond_angles_degrees": [119.7], "iao_charge_in_the_clean_stack": -0.81}, {"atom": "Ge93", "bonds_angstrom": {"H98": 1.521, "H194": 1.529, "Ge87": 2.427, "Ge82": 2.432}, "bond_angles_degrees": [106.0, 107.4, 108.5, 110.6, 111.8, 112.2], "iao_charge": 0.17, "iao_charge_in_the_clean_stack": 0.02}], "distances_across_the_defect_angstrom": {"Ge118–Ge97": 2.62}, "new_bonds_angstrom": {"Ge93–H194": 1.53, "Ge97–Ge118": 2.62, "Ge97–O145": 1.84}, "broken_bonds_angstrom": {"Ge92–O145": 3.08, "Ge93–Ge97": 4.05}, "largest_move_of_a_host_atom_angstrom": {"within 5 Å": 1.61, "beyond": 1.02}, "included_correction_for_periodic_images_eV": 0.05}], "hydrogen's_vibrations_in_r²SCAN": {"charge": "+1", "stretches_with_only_that_bond's_atoms_moving_per_cm": [{"bond": "O135–H194", "length_angstrom": 1.02, "with_H": {"harmonic": 2690}, "with_D": {"harmonic": 1958, "anharmonic_fundamental": 1668}}], "harmonic_modes_of_its_H_with_all_other_atoms_held_per_cm": [917, 1253, 2608], "their_zero_point_energy_eV": {"H": 0.296, "D": 0.21}}, "higher_forms_with_the_passivant": {"charge +1": {"r²SCAN": [{"eV_higher": 0.07, "net_spin_moment_mu_B": 0, "new_bonds_angstrom": {"Ge97–Ge118": 2.55, "O172–H194": 0.98}}, {"eV_higher": 0.13, "net_spin_moment_mu_B": 0, "new_bonds_angstrom": {"Ge97–Ge118": 2.52, "O183–H194": 0.99}}, {"eV_higher": 0.36, "net_spin_moment_mu_B": 0, "new_bonds_angstrom": {"Ge97–Ge118": 2.55, "O139–H194": 0.97}}, {"eV_higher": 0.74, "net_spin_moment_mu_B": 0, "new_bonds_angstrom": {"Ge97–H194": 1.53, "O105–Ge118": 1.93}}, {"eV_higher": 0.89, "net_spin_moment_mu_B": 0, "new_bonds_angstrom": {"Ge97–H194": 1.88, "Ge118–H194": 1.62}}, {"eV_higher": 0.99, "net_spin_moment_mu_B": 0, "new_bonds_angstrom": {"Ge92–H194": 1.72, "Ge93–H194": 1.69, "Ge97–Ge118": 2.54, "Ge97–O145": 1.81}, "broken_bonds_angstrom": {"Ge92–O145": 3.25, "Ge93–Ge97": 4.01}}, {"eV_higher": 1.18, "net_spin_moment_mu_B": 0, "new_bonds_angstrom": {"Ge93–H194": 1.63, "Ge97–Ge118": 2.5, "Ge97–H194": 1.73}, "broken_bonds_angstrom": {"Ge93–Ge97": 3.3}}, {"eV_higher": 1.55, "net_spin_moment_mu_B": 0, "new_bonds_angstrom": {"Ge92–Ge93": 2.69, "Ge97–O186": 2.11, "Ge118–H194": 1.5}, "broken_bonds_angstrom": {"Ge92–Ge97": 5.63, "Ge93–Ge97": 4.78}}]}, "charge 0": {"HSE06": [{"eV_higher": 0.04, "net_spin_moment_mu_B": 1, "new_bonds_angstrom": {"Ge118–H194": 1.54}}], "r²SCAN": [{"eV_higher": 0.07, "net_spin_moment_mu_B": 1, "new_bonds_angstrom": {"Ge118–H194": 1.56}}, {"eV_higher": 0.15, "net_spin_moment_mu_B": 1, "new_bonds_angstrom": {"Ge118–H194": 1.52}}, {"eV_higher": 0.63, "net_spin_moment_mu_B": 1, "new_bonds_angstrom": {"Ge93–H194": 1.7, "Ge97–Ge118": 2.5, "Ge97–H194": 1.69}, "broken_bonds_angstrom": {"Ge93–Ge97": 3.36}}]}, "charge −1": {"r²SCAN": [{"eV_higher": 0.27, "net_spin_moment_mu_B": 0, "new_bonds_angstrom": {"Ge84–Ge97": 2.72, "Ge118–H194": 1.51}, "broken_bonds_angstrom": {"Ge84–Ge92": 3.0}}, {"eV_higher": 0.42, "net_spin_moment_mu_B": 0, "new_bonds_angstrom": {"Ge118–H194": 1.51}}, {"eV_higher": 0.5, "net_spin_moment_mu_B": 0, "new_bonds_angstrom": {"Ge118–H194": 1.51}}]}}, "run_times": ["r²SCAN relaxation in our DFT code, 30 runs (192 to 194 atoms): 116 to 1,390 s each on 16 vCPUs (AMD EPYC, AMD EPYC 9755, Intel Xeon).", "search of the defect's forms with the learned potential PET-MAD, 6 runs (192 to 194 atoms): 112 to 737 s each on 16 vCPUs (AMD EPYC, Intel Xeon).", "r²SCAN single point with a search for lower states in our DFT code, 5 runs (192 to 194 atoms): 159 to 402 s each on 16 vCPUs (AMD EPYC, AMD EPYC 9755).", "r²SCAN rough single points on the proposed forms in our DFT code, 13 runs (192 to 194 atoms): 55 to 278 s each on 16 vCPUs (AMD EPYC, AMD EPYC 9755, Intel Xeon, Intel Xeon 6975P-C, Intel Xeon Platinum 8488C).", "r²SCAN relaxation in our DFT code, 3 runs (192 atoms): 17 to 19 s each on one H200.", "relaxations with a learned potential, and not DFT, 15 runs (192 to 194 atoms): 3 to 15 s each on one shared H100.", "HSE06 relaxation in our DFT code, 4 runs (193 to 194 atoms): 317 to 1,370 s each on 32 vCPUs (AMD EPYC, Intel Xeon).", "HSE06 single point with a search for lower states in our DFT code, 2 runs (192 to 193 atoms): 46 to 48 s each on one H200.", "HSE06 relaxation in our DFT code (192 atoms): 25 s on one H200.", "HISS single point with a search for lower states in our DFT code, 2 runs (192 to 193 atoms): 60 to 72 s each on one H200.", "TASK single point with a search for lower states in our DFT code, 2 runs (192 to 193 atoms): 150 to 209 s each on 16 vCPUs (AMD EPYC).", "r²SCAN relaxation in our DFT code, 30 runs (193 atoms): 12 to 30 s each on one H100.", "r²SCAN single point with a search for lower states in our DFT code, 4 runs (193 atoms): 12 to 15 s each on one H100.", "HSE06 relaxation in our DFT code, 4 runs (193 atoms): 20 to 33 s each on one H100.", "HSE06 single point with a search for lower states in our DFT code, 6 runs (193 to 194 atoms): 42 to 47 s each on one H100.", "HISS single point with a search for lower states in our DFT code, 3 runs (193 atoms): 57 to 58 s each on one H100.", "TASK single point with a search for lower states in our DFT code, 3 runs (193 atoms): 13 to 16 s each on one H100.", "r²SCAN displacements of hydrogen in our DFT code (193 atoms): 1,108 s on 16 vCPUs (Intel Xeon 6975P-C)."]}